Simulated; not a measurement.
{"formula": "Ag2GaAlO4", "space_group": "I-4", "property": "relaxed structure and formation energy", "method": {"name": "r²SCAN", "program": "dft", "known_error": "On oxides and halides in our tests, it missed measured formation enthalpies by 0.07 eV per atom and volumes by 1% on average. Its competing phases and elements may have used any of our builds. Put on one zero, their energies agreed within 0.13 meV per atom in nine of ten, but about one magnetic run in fifty ended in another state."}, "notes": ["A learned potential took the relaxation's first steps, and DFT finished it. No distortion of lower symmetry was looked for, except any that an order of spins or orbitals brings, so the crystal may be unstable against one.", "The hull is built from a list of measured and predicted phases of these elements, in the same method. Most of those were relaxed by a learned potential and then loosely by DFT, which in a few left the potential's cell as it was.", "In our tests the cohesive energies of 22 transition metals missed by 0.4 eV per atom on average, and a compound carries its elements' errors in proportion.", "A label such as Ag1 counts that element's sites, in the structure's order.", "The formation energy is relative to fcc Ag, α-Ga, fcc Al and O₂ molecules.", "Our list of phases has no other structure of this formula, so none was compared.", "r²SCAN puts Cu's and Ag's filled d levels too high, so such a compound's gap is typically 0.8 to 1.5 eV too narrow, and can close."], "values": {"formation_energy_eV_per_atom": -1.712, "energy_above_hull_meV_per_atom": 90, "cohesive_energy_eV_per_atom": 4.65, "band_gap_eV": 0.84, "gap_is_direct": false, "least_direct_gap_eV": 1.04, "density_g_per_cm3": 5.97, "volume_Å3_per_atom": 13.08, "magnetic_order": "none", "dimensions_of_bonding": 3, "is_polar": false, "nearest_neighbours_Å": {"Al–O": 1.76, "Ga–O": 1.84, "Ag–O": 2.39}, "neighbours": {"Ag1": "4 O at 2.39 Å [AgO₄ tetrahedron, angles 101 to 127°]", "Ag2": "4 O at 2.39 Å [AgO₄, with angles of 100 and 131°]", "Ga": "4 O at 1.84 Å [GaO₄ tetrahedron]", "Al": "4 O at 1.76 Å [AlO₄ tetrahedron]", "O": "1 Al at 1.76 Å, 1 Ga at 1.84 Å (Al–O–Ga 129°) and 2 Ag at 2.39 Å"}, "shortest_distances_of_other_pairs_Å": {"Ag–Ag": 3.25, "Ag–Ga": 3.25, "Ag–Al": 3.25, "Ga–Al": 3.25}, "lowest_mixture_of_other_formulas": [{"formula": "AgAlO2", "space_group": "P6_3/mmc", "share_of_atoms": 0.5, "formation_energy_eV_per_atom": -2.182, "structure_is_from": "the Materials Project"}, {"formula": "AgGaO2", "space_group": "P6_3/mmc", "share_of_atoms": 0.5, "formation_energy_eV_per_atom": -1.423, "structure_is_from": "the Materials Project"}], "energy_above_that_mixture_meV_per_atom": 90}, "structure": {"cell": {"a": 5.042, "c": 8.234}, "sites": [["Ag", "2a", 0, 0, 0], ["Ag", "2c", 0, 0.5, 0.25], ["Ga", "2b", 0, 0, 0.5], ["Al", "2d", 0, 0.5, 0.75], ["O", "8g", 0.1529, 0.2563, 0.6285]], "relaxed_in": "r²SCAN", "before_relaxation": {"source": "a calculated one from the Alexandria database", "space_group": "I-4", "cell": {"a": 5.088, "c": 8.412}, "sites": [["Ag", "2a", 0, 0, 0], ["Ag", "2c", 0, 0.5, 0.25], ["Ga", "2b", 0, 0, 0.5], ["Al", "2d", 0, 0.5, 0.75], ["O", "8g", 0.152, 0.2563, 0.6288]]}}, "notes_on_the_results": {"notes": ["Through its 4 O, each Ag shares corners with 4 Ag (Ag–O–Ag 86°), 4 Ga and 4 Al. Through its 4 O, Ga shares corners with 8 Ag and 4 Al. Through its 4 O, Al shares corners with 8 Ag and 4 Ga.", "No lower state came from starting with parallel or opposed spins.", "The band gap is indirect, from a point near k = (0.53, 0.02, 0) to Γ. The least direct gap lies at Γ. Here k is in the reciprocal axes of the conventional cell."]}, "run_times": {"relaxation_and_ground_state": ["The learned potential PET-MAD, first guess at the structure, which DFT may not use (8 atoms): 13 s on 4 vCPUs (AMD EPYC).", "r²SCAN single point, 5 runs (8 atoms): from 6 s (5×5×5 k-mesh, light settings) to 13 s (8×8×8 k-mesh) on 4 vCPUs (AMD EPYC), summing to 48 s.", "r²SCAN relaxation (8 atoms, 6×6×6 k-mesh, 5 steps): 13 s on 4 vCPUs (AMD EPYC).", "r²SCAN single point with band energies, 2 runs (8 atoms, 6×6×6 k-mesh): 11 s (bands at 13 k-points) and 19 s (bands at 150 k-points) on 4 vCPUs (AMD EPYC).", "Together these used 6.9 vCPU-minutes."]}}